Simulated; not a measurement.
{"formula": "Mn2FeSi", "space_group": "I4/mmm", "property": "Bader charges", "method": {"name": "r²SCAN, with Bader's analysis of the density", "program": "our DFT code", "known_error": "In our tests on over 100 crystals, our DFT code's and VASP's mean charges of an element differed by 0.01 e in the median, and by about 0.3 e at most, in perchlorates, where our DFT code's match a calculation with all the electrons."}, "notes": ["A Bader charge is not an oxidation state: in a salt it's usually smaller, and in an alloy it also counts how the atoms share the space.", "Our own script averages the atoms' charges, and gives any maximum of the density on a bond between two like atoms of a non-metal or metalloid to those atoms.", "Electrons between the atoms, as in an electride, count as an atom's unless the density has a maximum there.", "The remaining notes are on the crystal's structure and ground state.", "r²SCAN puts the magnetic metals Cr, Fe and Co too low in energy beside many of their compounds, so one that has been made can seem unstable, most of all where that element is among its competing phases.", "r²SCAN can give a metal moments that are too large, or that the real one lacks, and can choose the wrong order.", "r²SCAN's large moments on Mn made several metals' volumes over 5% too large in our tests."], "values": {"mean_charges_e": {"Mn": 0.3, "Fe": -0.24, "Si": -0.36}, "mean_basin_volumes_Å3": {"Mn": 11.5, "Fe": 11.4, "Si": 14.2}}, "structure": {"cell": {"a": 4.1, "c": 11.547}, "sites": [["Mn", "4c", 0, 0.5, 0], ["Mn", "4e", 0, 0, 0.1279], ["Fe", "4d", 0, 0.5, 0.25], ["Si", "4e", 0, 0, 0.3523]], "relaxed_in": "r²SCAN", "starting_structure": "a calculated one from the Alexandria database"}, "ground_state": {"method": "r²SCAN", "program": "our DFT code", "energy_above_hull_meV_per_atom": 47, "magnetic_order": "ferrimagnetic"}, "run_times": {"this_property": ["Our DFT code, r²SCAN single point with Bader charges (8 atoms, 864 k-points, spin-polarised): 73 s on 4 vCPUs (AMD EPYC)."]}}